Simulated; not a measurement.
{"series": "Exchange of X in InMe2X with NH3, in the gas", "what_changes": "the ligand X", "about": "These values are gathered from the members' own records, and the series may have further members that aren't given here. A pair of members is compared in the methods that have both. The methods disagree on it if two put it in opposite orders, each by more than any stated margin, and it's otherwise too close to tell if one is within that margin. Signs are counted likewise. A percentage is null where the mean size is within the margin. Agreement between methods doesn't show that they're right.", "quantities": [{"quantity": "the reaction's enthalpy at 298 K, in kJ/mol", "methods_and_checks": ["Single points, in Gaussian bases, on PBE0-D3(BJ) structures, with shared vibrational and spin–orbit terms. CCSD(T) is in a triple-zeta basis, with MP2's correction to quadruple zeta. A member may never have been made. The check that follows covers only the members that are marked as within it. On 30 measured exchange enthalpies (nearly all the mean, per ligand, of replacing all of a centre's halides, methyls or hydrides with HF or water), ωB97M-V is off by a mean of 5 kJ/mol (11%), and passes the marks that were set beforehand."], "members": [{"member": "InMe3 (X = Me)", "ωB97M-V": -45.1, "PBE0-D3(BJ)": -42.9, "r²SCAN-D4": -49.5, "ωB97M(2)": -48.2, "CCSD(T)": -47.0}, {"member": "InMe2Cl (X = Cl)", "ωB97M-V": 117.6, "PBE0-D3(BJ)": 121.5, "r²SCAN-D4": 122.3, "ωB97M(2)": 115.7, "CCSD(T)": 113.8}, {"member": "InMe2(OiPr) (X = OiPr, isopropoxo)", "ωB97M-V": 25.3, "PBE0-D3(BJ)": 25.2, "r²SCAN-D4": 31.2, "ωB97M(2)": 28.0, "CCSD(T)": 28.1}, {"member": "InMe2(dmp) (X = dmp, 3-dimethylaminopropyl)", "ωB97M-V": 24.6, "PBE0-D3(BJ)": 21.7, "r²SCAN-D4": 19.2, "ωB97M(2)": 25.7, "CCSD(T)": 28.8}], "agreement": {"margin": 4.0, "all methods": {"on_each_member's_sign": {"agree": 4, "disagree": 0}, "on_each_pair's_order": {"agree": 5, "disagree": 0, "too_close_to_tell": 1}}, "PBE0-D3(BJ) against ωB97M-V": {"on_each_member's_sign": {"agree": 4, "disagree": 0}, "on_each_pair's_order": {"agree": 5, "disagree": 0, "too_close_to_tell": 1}, "mean_difference": 0.775, "mean_absolute_difference_as_percent_of_the_mean_size": 4.3, "mean_absolute_difference_in_changes_between_members_as_percent_of_their_mean_size": 4.6}, "r²SCAN-D4 against ωB97M-V": {"on_each_member's_sign": {"agree": 4, "disagree": 0}, "on_each_pair's_order": {"agree": 5, "disagree": 0, "too_close_to_tell": 1}, "mean_difference": 0.2, "mean_absolute_difference_as_percent_of_the_mean_size": 9.6, "mean_absolute_difference_in_changes_between_members_as_percent_of_their_mean_size": 8.8}, "ωB97M(2) against ωB97M-V": {"on_each_member's_sign": {"agree": 4, "disagree": 0}, "on_each_pair's_order": {"agree": 5, "disagree": 0, "too_close_to_tell": 1}, "mean_difference": -0.3, "mean_absolute_difference_as_percent_of_the_mean_size": 4.1, "mean_absolute_difference_in_changes_between_members_as_percent_of_their_mean_size": 4.2}, "CCSD(T) against ωB97M-V": {"on_each_member's_sign": {"agree": 4, "disagree": 0}, "on_each_pair's_order": {"agree": 5, "disagree": 0, "too_close_to_tell": 1}, "mean_difference": 0.325, "mean_absolute_difference_as_percent_of_the_mean_size": 6.0, "mean_absolute_difference_in_changes_between_members_as_percent_of_their_mean_size": 5.9}}}, {"quantity": "the saddle point's enthalpy over the separate reactants at 298 K, in kJ/mol", "methods_and_checks": ["Single points, in Gaussian bases, on PBE0-D3(BJ) structures, with shared vibrational and spin–orbit terms. CCSD(T) is in a triple-zeta basis, with MP2's correction to quadruple zeta. A member may never have been made. The check that follows covers only the members that are marked as within it. A check on 9 measured activation energies (of β-hydride elimination from alkyls of B, Al and Ga, and of the decay of SiH4, Si2H6 and GeH4) missed its marks, as only 5 gave a saddle in PBE0. With ωB97M-V added for such saddles, 9 of the same cases give one, and ωB97M-V is off by a mean of 10 kJ/mol (6.3%), and most on Si2H6, whose saddle lies under its products. Its changes between like molecules are 83% off, and too few are clear for a verdict. Any complex of the two reactants isn't calculated here. Where a Lewis acid meets a base such as NH3 or H2O, the barrier from their complex can be higher by 100 kJ/mol or more."], "members": [{"member": "InMe3 (X = Me)", "ωB97M-V": 70.2, "PBE0-D3(BJ)": 59.0, "r²SCAN-D4": 49.6, "ωB97M(2)": 70.9, "CCSD(T)": 71.4}, {"member": "InMe2(OiPr) (X = OiPr, isopropoxo)", "note": "The saddle lies below the separate reactants, which first bind to each other. In enthalpy the saddle lies below the separate products, so parting those takes more than this barrier.", "ωB97M-V": -32.2, "PBE0-D3(BJ)": -38.9, "r²SCAN-D4": -41.3, "ωB97M(2)": -30.7, "CCSD(T)": -31.6}, {"member": "InMe2(dmp) (X = dmp, 3-dimethylaminopropyl)", "ωB97M-V": 112.2, "PBE0-D3(BJ)": 101.5, "r²SCAN-D4": 92.7, "ωB97M(2)": 115.6, "CCSD(T)": 115.9}], "agreement": {"margin": 4.0, "all methods": {"on_each_member's_sign": {"agree": 3, "disagree": 0}, "on_each_pair's_order": {"agree": 3, "disagree": 0}}, "PBE0-D3(BJ) against ωB97M-V": {"on_each_member's_sign": {"agree": 3, "disagree": 0}, "on_each_pair's_order": {"agree": 3, "disagree": 0}, "mean_difference": -9.53, "mean_absolute_difference_as_percent_of_the_mean_size": 13.3, "mean_absolute_difference_in_changes_between_members_as_percent_of_their_mean_size": 3.1}, "r²SCAN-D4 against ωB97M-V": {"on_each_member's_sign": {"agree": 3, "disagree": 0}, "on_each_pair's_order": {"agree": 3, "disagree": 0}, "mean_difference": -16.4, "mean_absolute_difference_as_percent_of_the_mean_size": 22.9, "mean_absolute_difference_in_changes_between_members_as_percent_of_their_mean_size": 8.0}, "ωB97M(2) against ωB97M-V": {"on_each_member's_sign": {"agree": 3, "disagree": 0}, "on_each_pair's_order": {"agree": 3, "disagree": 0}, "mean_difference": 1.87, "mean_absolute_difference_as_percent_of_the_mean_size": 2.6, "mean_absolute_difference_in_changes_between_members_as_percent_of_their_mean_size": 1.9}, "CCSD(T) against ωB97M-V": {"on_each_member's_sign": {"agree": 3, "disagree": 0}, "on_each_pair's_order": {"agree": 3, "disagree": 0}, "mean_difference": 1.83, "mean_absolute_difference_as_percent_of_the_mean_size": 2.6, "mean_absolute_difference_in_changes_between_members_as_percent_of_their_mean_size": 2.1}}}]}